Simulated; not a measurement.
{"formula": "Li2PtH6", "space_group": "Fm-3m", "property": "point defect", "of": {"defect": "Mn on Li's site"}, "method": {"name": "r²SCAN supercell at one k-point, searched from several starting structures in PBEsol, corrected for its size, and set against HSE06's band edges", "program": "VASP 6.6.1, with our DFT code for the band edges and the permittivity, and pydefect 0.10.1 for the correction", "known_error": "Twenty-nine levels of Ti to Cu, nearly all in tetrahedral semiconductors, were 0.2 eV from measured ones on average, but both in gaps of over 3.5 eV were 0.8 too high; formation energies were 0.5 eV off for Schottky and Frenkel pairs, nearly all in halides, and a like calculation of neutral oxygen vacancies was 0.8 eV off."}, "notes": ["The band edges are HSE06's, by our DFT code, 3.9 eV apart. Aligned by the mean electrostatic potential, HSE06's valence-band top lies 0.37 eV below r²SCAN's, and its conduction-band bottom 0.23 eV above r²SCAN's, whose gap is 3.30 eV with the supercell's settings. These values leave out spin–orbit coupling, which narrows the ground state's gap by 0.06 eV. Unless it is said below, a deep level stays put while those edges move, so its depth changes by that edge's shift.", "Only the nearest neighbours are listed, so longer bonds may be left out.", "The remaining notes are on the crystal's structure and ground state.", "The gap in r²SCAN is typically 20 to 30% too narrow, by our tests."], "caution": "Some of these results are doubtful; see the notes after them.", "values": {"stable_charges": null, "transition_levels": null, "formation_energy_with_fermi_level_at_valence_band_top_eV": null, "formation_energy_with_fermi_level_in_mid_gap_eV": null}, "structure": {"cell": {"a": 6.692}, "sites": [["Li", "8c", 0.25, 0.25, 0.25], ["Pt", "4a", 0, 0, 0], ["H", "24e", 0.2436, 0, 0]], "relaxed_in": "r²SCAN", "starting_structure": "a calculated one from the Materials Project"}, "ground_state": {"method": "r²SCAN", "program": "our DFT code", "energy_above_hull_meV_per_atom": 0, "magnetic_order": "none"}, "notes_on_the_results": {"notes": ["Charges from +6 to −2 were calculated, in a supercell of 72 atoms whose images lie 9.5 Å apart. There, at one mean-value k-point, away from Γ, VASP relaxed 52 defect structures with PBEsol, and then, with r²SCAN, the best at each charge that the defect held. A relaxation stops, often at its first step in the second functional, once it is predicted to gain under 4 meV more in the first or 8 meV in the second, and that gain is counted. One that runs out of steps may have up to 50 meV left. The size correction (after Kumagai and Oba) uses a static permittivity of 12.3.", "The defect's levels aren't settled, since at a charge of +6 and +5 the whole cell rearranged. Started from the same rearrangement, the perfect supercell gains nothing that matters in PBEsol, so the rearrangement is the defect's own, and reaches too far for this cell.", "The study goes on without counting those runs of the defect, so none of the numbers below is settled. That leaves no calculated state at a charge of +6, though one there may be stable. It may lie far lower, so any formation energy below may be far too high, and any charge beyond those that were calculated is a guess. As the Fermi level rises through the gap, the defect's charge goes from +3 to +1, then 0. (+3/+1) lies 1.00 eV above the valence-band top and 2.90 eV below the conduction-band bottom. It takes more than one electron at once (negative U), and there the charge +2 lies 0.63 eV higher. (+1/0) lies 3.69 eV above the valence-band top and 0.20 eV below the conduction-band bottom.", "At a charge of +3, with five unpaired electrons and 95% of the atoms' spin on one Mn, it has 9 H at 1.96 to 2.43 Å, where Li had 12 H at 2.37 Å (of which 3 H are now 3.09 to 3.27 Å away), and lies 0.6 Å off the site, and 3 H atoms have moved 1.2 to 1.4 Å off their sites, and two H have formed a bond of 0.89 Å. At a charge of +1, with five unpaired electrons and 96% of the atoms' spin on one Mn, it has 10 H at 2.09 to 2.39 Å, where Li had 12 H at 2.37 Å (of which 2 H are now 2.68 Å away). At a charge of 0, with four unpaired electrons and 95% of the atoms' spin on one Mn, it has 9 H at 1.94 to 2.54 Å, where Li had 12 H at 2.37 Å (of which 3 H are now 2.60 to 2.79 Å away).", "Formation energy, not settled: 0.02 eV with the Fermi level in mid-gap (−3.93 eV at the valence-band top and 1.77 eV at the conduction-band bottom), with chemical potentials, counted from the elements at 0 K, of −0.38 eV for Mn and −0.74 eV for Li, in equilibrium with solid Li₂PtH₄ from our own calculations, solid LiH from the Materials Project and solid MnPt from the Materials Project. By these energies the crystal can't form from H₂ at 1000 K and 1 bar (−0.71 eV for H), so the growth that needs the least of that gas is taken, whether or not it is the best. Where the energy is below zero, the defect would form until it had moved the Fermi level.", "At a charge of 0 the defect can capture a hole from the valence-band top, which frees 3.69 eV. Its luminescence isn't settled, since its levels aren't, so these numbers are only for information. The atoms then move, by 3.0 amu^½ Å in mass-weighted distance, and give 0.82 eV to phonons, so the emission peaks at 2.88 eV. Of that relaxation, 0.38 eV is the correction for the cell's size, mostly for the ions' polarisation beyond it. The motion and its forces are only those within the cell. By the forces that set off that motion, the phonons' mean energy is 132 meV, and so the Huang–Rhys factor is 6.2. That makes the band 0.77 eV wide at half its height in the cold, and 0.78 eV at 300 K. The two states' parabolas cross 2.5 eV up, which is the classical barrier to capture without light. Any error in HSE06's gap passes into these energies.", "At a charge of +6, +5, +4, +3, +2 and −2 at least one starting structure didn't settle, or rearranged the whole cell, and is left out. Where Mn has a partly filled d or f shell, its levels are less sure, since r²SCAN misplaces such a shell.", "These further numbers aren't settled. States at a charge of +6 and +5 aren't counted, since the whole cell rearranged. If they are counted, then by r²SCAN's own states, at +6, +5, +4, +3, +2, +1, 0, −1 and −2, (+5/+1) lies 1.11 eV above the valence-band top, and the uncounted state at a charge of +6 misses being stable by 5.32 eV."]}, "run_times": {"this_property": ["Our DFT code, HSE06 single point with band energies (9 atoms, 4×4×4 k-mesh, bands at 2 k-points): 4 s on 16 vCPUs (Intel Xeon).", "Our DFT code, r²SCAN single point with band energies (9 atoms, 6×6×6 k-mesh, bands at 4 k-points): 3 s on 4 vCPUs (AMD EPYC).", "Our DFT code, r²SCAN DFPT Γ-point phonons, permittivity and Born charges with their ground state (9 atoms, 5×5×5 k-mesh, 6×6×6 k-mesh for the field's response in a reduced basis, 10×10×10 k-mesh for the sum of the electric susceptibility): 71 s on 4 vCPUs (Intel Xeon).", "pydefect, finite-size charge corrections, 56 runs: 2 to 3 s each on 4 vCPUs, summing to 2.2 min.", "Its runs, timed or not, include those on the perfect crystal, and any on an element, but not those behind its hull of competing phases."]}}